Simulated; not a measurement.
{"formula": "Pr2Be2GeO7", "space_group": "P-42_1m", "property": "elastic stiffness", "method": {"name": "r²SCAN, from the stresses under strains of about 1% with the atoms relaxed, at 0 K", "program": "our DFT code", "known_error": "In our tests of r²SCAN on semiconductors and insulators without moments, the bulk modulus was typically 6% from the measured one (167 crystals), and the shear modulus 4%, mostly too high (57)."}, "notes": ["The constants are the independent ones, in Voigt's notation, with x along a and y in the plane of a and b.", "The first three moduli are a polycrystal's, as Hill's means of Reuss's and Voigt's bounds, and they give the sound speeds and the Debye temperature. The hydrostatic bulk modulus is a single crystal's, in the limit of zero pressure. The minimum conductivity is Cahill's estimate of what vibrations alone would carry in the same solid fully disordered, at high temperature, and isn't the crystal's.", "An elastically stable crystal can still have unstable vibrations.", "With 4f held in the core, any softening from those electrons' order or their response to a strain is left out. In our tests on 19 such crystals of trivalent lanthanides, eight of them elements, the bulk modulus was typically 4% from the measured one.", "The remaining notes are on the crystal's structure and ground state.", "Pr is calculated as trivalent, with its 4f electrons held in the core, so their moment and levels are left out. Its PAW file is pslibrary's, regenerated with an added f projector that was set by agreement with VASP.", "Pr's filled 4f level can really lie above the anions' bands, and narrow the gap greatly.", "The gap in r²SCAN is usually too narrow, unless a real 4f level lies inside it."], "values": {"bulk_modulus_GPa": 157, "shear_modulus_GPa": 81.6, "young_modulus_GPa": 209, "poisson_ratio": 0.28, "elastically_stable": true, "elastic_constants_GPa": {"C11": 274, "C12": 116, "C13": 96.5, "C33": 249, "C44": 78.1, "C66": 89.8}, "density_g_per_cm3": 5.62, "hydrostatic_bulk_modulus_GPa": 156, "bulk_modulus_bounds_GPa": [156, 157], "shear_modulus_bounds_GPa": [81.5, 81.8], "universal_anisotropy_index": 0.02, "bulk_over_shear_modulus": 1.92, "young_moduli_along_x_y_z_GPa": [211, 211, 201], "linear_compressibilities_along_x_y_z_per_TPa": [1.94, 1.94, 2.51], "longitudinal_sound_speed_km_per_s": 6.88, "transverse_sound_speed_km_per_s": 3.81, "mean_sound_speed_km_per_s": 4.25, "debye_temperature_K": 553, "minimum_lattice_thermal_conductivity_W_per_m_K": 1.5}, "structure": {"cell": {"a": 7.627, "c": 4.925}, "sites": [["Pr", "4e", 0.1597, 0.6597, 0.4956], ["Be", "4e", 0.367, 0.867, 0.0392], ["Ge", "2a", 0, 0, 0], ["O", "2c", 0, 0.5, 0.8324], ["O", "4e", 0.3583, 0.8583, 0.7196], ["O", "8f", 0.0769, 0.1732, 0.7987]], "relaxed_in": "r²SCAN", "starting_structure": "a measured one from the Crystallography Open Database"}, "ground_state": {"method": "r²SCAN", "program": "our DFT code", "energy_above_hull_meV_per_atom": 0, "magnetic_order_without_4f_moments": "none"}, "run_times": {"this_property": ["Our DFT code, r²SCAN relaxation in a fixed cell for the elastic constants, 5 runs (24 atoms, 72 k-points): from 17 s (2 steps) to 36 s (5 steps) on 16 vCPUs (AMD EPYC), summing to 2.4 min."]}}